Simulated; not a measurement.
{"fragment": "CH3NCH2", "formula": "C2H5N", "face": "γ-TiAl(110)", "about": "Part of a network of reactions for the thermal atomic layer deposition of TiAl on itself. The slab was cut from the crystal at rev-vdW-DF2's lattice (a = 2.808, c = 4.064 Å), and is 8.4 Å thick, with its lowest 57% of atoms held and Al outermost. Its indices are those of the usual four-atom cell, whose a is √2 times that one. In rev-vdW-DF2 it had the lowest surface energy, by only 1 to 3%, of 8 endings of 5 low-index faces that aren't polar, each in its smallest cell, at chemical potentials midway between those of the film's equilibria with its two neighbouring solids. In rev-vdW-DF2's tests of this slab with Cl, CO and an adatom, a finer k-mesh than the energies' moved an energy of adsorption by up to 0.02 eV (1.3%), a wider cell (where the site was the same) by 0.02 eV (1.4%), and more held layers by 0.09 eV (6.0%), where the percentages are of those energies' mean size. The film is taken to be this form of the crystal, though it may grow in another, or be amorphous. The clean slab has no moment in rev-vdW-DF2, but r²SCAN+rVV10 has a magnetic state that is 5 meV an atom lower, which isn't used.", "method": "Plane-wave PAW DFT. rev-vdW-DF2 made the structures and vibrations, from starts that learned potentials proposed, and r²SCAN+rVV10, optB88-vdW and RPBE are single points on those structures. optB88-vdW is close kin to rev-vdW-DF2, so their agreement shows little, and RPBE has no dispersion, so it binds large fragments too weakly. A star marks what is adsorbed. Each fragment is alone in its cell on a clean face, where a film that grows is crowded and rough. Energies are electronic, with no zero-point energy unless they say so. The slab is Al48Ti36, with its lowest 48 atoms held, in a cell of 1.37 nm² by 25 Å, with a dipole correction. Its k-mesh is 2×2 shifted for structures and 3×3 for energies, which are extrapolated from a Gaussian smearing of 0.2 eV. Each energy had a search for lower electronic states. rev-vdW-DF2's also tested for a magnet, and the other methods have spin only where it found one. Free molecules and solids were relaxed in rev-vdW-DF2 too, in cells and meshes of their own, and each method has one cutoff for them and the slab. Atoms count as bonded within 1.22 times the sum of their covalent radii plus 0.1 Å, and hollows of different stacking aren't told apart. Wavenumbers are with the slab held still, so by the reduced mass the stretch of a bond to one of its atoms is too low, by up to about half where that atom is much the lighter.", "search": "The learned potential PET-MAD relaxed 112 starts, which were made by docking it at random sites. It then tried 64 changes to the lowest. Another learned potential relaxed 144 more starts. DFT relaxed 5 of the proposed structures.", "known_errors": ["Against 9 binding energies of H, O and small molecules on Ru, Rh and Ir, derived from measurements, the mean absolute error was 0.33 eV (29% of the mean size) in rev-vdW-DF2, 0.49 (43%) in r²SCAN+rVV10, 0.33 (29%) in optB88-vdW and 0.29 (25%) in RPBE. In rev-vdW-DF2, all of them were too strong. RPBE's error is mostly that of NH₃ and two alkanes, which it binds too weakly or not at all. In rev-vdW-DF2, 7 differences between them of over 0.2 eV (0.61 on average) were 25% off, and 100% had the right sign. So rev-vdW-DF2 missed our pass mark (0.2 eV and 25%, with differences under 50% off and 85% right in sign). Trends between faces are barely tested. No measured case had a halogen, a precursor or a large ligand, or was on Mo or a compound.", "A random 75 early fragments were searched again, about three times as hard and from another seed. In rev-vdW-DF2 that found a state over 0.1 eV lower (3% of a mean formation energy) in 6 of them, by at most 0.8 eV. The larger ones among them had had about 50 to 65 starts on PET-MAD, where later ones have 112."], "adsorption_energy_eV": {"reaction": "CH3NCH2(g) → CH3NCH2*", "rev-vdW-DF2": -1.55, "r²SCAN+rVV10": -1.66, "optB88-vdW": -1.52, "RPBE": -0.44, "range": "1.22 eV, 94% of their mean size (0.14 eV without RPBE)", "signs": "agree"}, "formation_energy_eV": {"reaction": "2 CH4(g) + NH3(g) → CH3NCH2* + 3 H2(g)", "rev-vdW-DF2": 1.56, "r²SCAN+rVV10": 1.84, "optB88-vdW": 1.53, "RPBE": 2.87, "range": "1.34 eV, 69% of their mean size (0.31 eV without RPBE)", "signs": "agree"}, "desorption": {"about": "Whole, by detailed balance with an ideal gas, assuming that every collision sticks with no barrier, on 15 sites a nm². It may react sooner. The adsorbate's atoms vibrate harmonically on a rigid slab, with imaginary modes and those under 50 cm⁻¹ raised to that, which understates the entropy of what is loosely bound.", "°C": [200, 300, 400], "rev-vdW-DF2_zero_point_change_on_adsorbing_eV": 0.02, "free_energy_of_adsorption_at_10_Pa_eV": {"rev-vdW-DF2": [-0.18, 0.1, 0.38], "r²SCAN+rVV10": [-0.29, -0.01, 0.27], "optB88-vdW": [-0.16, 0.12, 0.4]}, "log10_rate_constant_per_s": {"rev-vdW-DF2": [2.1, 4.9, 6.8], "r²SCAN+rVV10": [1.0, 3.9, 6.0], "optB88-vdW": [2.4, 5.1, 7.0], "range": [1.4, 1.2, 1.0]}, "unbound_at_this_structure_or_too_weakly_bound_for_a_rate_in": ["RPBE"]}, "in_rev-vdW-DF2": {"bonded": "C to 1 Al and 2 Ti; H to 1 Ti; N to 1 Al and 1 Ti", "bonds_to_the_slab_Å": {"C1–Al(s)": [2.18], "C1–Ti(s)": [2.38, 2.4], "H3–Ti(s)": [2.02], "N4–Al(s)": [1.93], "N4–Ti(s)": [2.2]}, "own_bonds_Å": {"C1–H2": 1.12, "C1–H3": 1.15, "C1–N4": 1.43, "N4–C5": 1.47, "C5–H6": 1.1, "C5–H7": 1.1, "C5–H8": 1.1}, "bader_charge_e": -1.54, "bader_charges_e": {"C1": -0.41, "H2": 0.0, "H3": -0.05, "N4": -1.4, "C5": 0.31, "H6": -0.01, "H7": 0.01, "H8": 0.01}, "work_function_eV": {"clean": 4.29, "with_it": 3.85}, "d_band_centre_of_the_bonded_atoms_when_clean_eV": 1.13, "largest_move_of_a_slab_atom_Å": 0.43, "wavenumbers_cm-1": "146 169 230 269 299 333 439 526 654 895 1058 1091 1117 1143 1218 1381 1393 1415 1434 2318 2793 2886 2957 2959", "poses_and_their_eV_above_it_on_the_structures_mesh": [["C to 1 Al and 2 Ti; H to 1 Ti; N to 1 Al and 1 Ti", 0.0], ["C to 1 Al and 1 Ti; N to 1 Al and 1 Ti", 0.24], ["C to 1 Al and 1 Ti; H to 1 Ti; N to 2 Al", 0.28], ["N to 1 Al", 0.45]], "structure_Å": "C1 0.00 0.00 0.83; H2 -0.64 0.04 1.74; H3 0.39 1.08 0.78; N4 1.08 -0.93 1.01; C5 1.06 -1.65 2.29; H6 1.90 -2.36 2.34; H7 1.15 -0.94 3.13; H8 0.12 -2.23 2.40; Ti(s) 0.33 -1.57 -0.96; Ti(s) 0.18 1.17 -1.23; Al(s) -2.01 -0.27 0.01; Al(s) 2.70 -0.30 0.17"}, "run_times": ["a search for a fragment's poses with the learned potential PET-MAD (92 atoms): 660 s on 16 vCPUs (AMD EPYC).", "relaxations with a learned potential, and not DFT (92 atoms): 23 s on one shared H100.", "rev-vdW-DF2 relaxation of a slab, 6 runs (84 to 92 atoms): 24 to 148 s each on 16 vCPUs (AMD EPYC, Intel Xeon).", "rev-vdW-DF2 single point on a slab, with a search for lower electronic states, 3 runs (84 to 92 atoms): 22 to 260 s each on 16 vCPUs (AMD EPYC).", "r²SCAN+rVV10 single point on a slab, with a search for lower electronic states, 2 runs (84 to 92 atoms): 85 to 622 s each on 16 vCPUs (AMD EPYC, Intel Xeon).", "optB88-vdW single point on a slab, with a search for lower electronic states, 2 runs (84 to 92 atoms): 35 to 245 s each on 16 vCPUs (AMD EPYC, Intel Xeon).", "RPBE single point on a slab, with a search for lower electronic states, 2 runs (84 to 92 atoms): 26 to 136 s each on 16 vCPUs (AMD EPYC, Intel Xeon).", "rev-vdW-DF2 force constants of an adsorbate by finite differences in the DFT code, 2 runs (92 atoms): 520 to 1,299 s each on 16 vCPUs (AMD EPYC, Intel Xeon)."]}